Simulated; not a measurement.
{"formula": "MnNi14Ir", "space_group": "Amm2", "property": "magnetocrystalline anisotropy and orbital moments", "method": {"name": "r²SCAN with spin–orbit coupling, in the projected form, by second variation, summed by tetrahedra", "program": "dft", "known_error": "On 20 ferromagnetic metals in our tests, given their measured structures and orders, it had the measured easy direction for 16 and the anisotropy constant within a factor of two for 10, but another order can reverse its sign. r²SCAN has no unique form for spins that can tilt. On 60 random magnets with small cells, in the DFT code but with smearing, older PAW data and coarser k-meshes, the spin–orbit part in its multicollinear form, which we trust less, differed from the projected form's by a median of 21%, and had the other sign for 6. In the projected form, second variation came within 10% of self-consistent runs for 56 of the 58 of those that had both."}, "notes": ["The anisotropy field is 2K/M, the magnetic hardness is √(K/μ₀M²), and the bound on the energy product is for a coercivity as large as that field.", "With so heavy an element, second variation can be a third off a self-consistent result.", "The anisotropy is for 0 K, and includes the dipolar energy. We haven't tested the orbital moments against measurements.", "An element's sites are numbered as they come in the structure.", "The remaining notes are on the crystal's structure and ground state.", "r²SCAN can give a metal moments that are too large, or that the real one lacks, and can choose the wrong order."], "structure": {"cell": {"a": 8.157, "b": 4.998, "c": 8.642}, "sites": [["Mn", "2a", 0, 0, 0], ["Ni", "2b", 0.5, 0, 0.1664], ["Ni", "2b", 0.5, 0, 0.6658], ["Ni", "4c", 0.2527, 0, 0.3317], ["Ni", "4c", 0.2539, 0, 0.8331], ["Ni", "4d", 0, 0.2499, 0.7488], ["Ni", "4e", 0.5, 0.2517, 0.9148], ["Ni", "8f", 0.2557, 0.2484, 0.0835], ["Ir", "2a", 0, 0, 0.4982]], "relaxed_in": "r²SCAN", "starting_structure": "a calculated one from the Alexandria database"}, "values": {"anisotropy_constant_MJ_per_m3": 1.17, "anisotropy_energy_meV_per_magnetic_atom": 0.086, "easy_axis": "a", "hard_axis": "b", "direction_is_clear_of_the_k_point_error": true, "anisotropy_field_T": 3.1, "magnetic_hardness_parameter": 1.29, "bound_on_the_energy_product_kJ_per_m3": 176, "spin_magnetisation_T": 0.94, "orbital_moments_μB": {"spins along a": {"Mn": 0.042, "Ni1": 0.047, "Ni2": 0.051, "Ni3": 0.06, "Ni4": 0.057, "Ni5": 0.032, "Ni6": 0.051, "Ni7": 0.049, "Ir": 0.004}, "spins along c": {"Mn": 0.04, "Ni1": 0.046, "Ni2": 0.06, "Ni3": 0.06, "Ni4": 0.057, "Ni5": 0.045, "Ni6": 0.048, "Ni7": 0.047, "Ir": 0.021}}}, "ground_state": {"method": "r²SCAN", "program": "dft", "energy_above_hull_meV_per_atom": 40, "magnetic_order": "ferromagnetic"}, "notes_on_the_results": {"notes": ["Spin–orbit coupling is added to the collinear state by second variation. In r²SCAN the spin moments within atomic spheres are Mn 3.46, Ni1 0.75, Ni2 0.83, Ni3 0.83, Ni4 0.89, Ni5 0.66, Ni6 0.84, Ni7 0.79, Ir 0.47 μB. The magnetic atoms are taken to be those of Mn, Ni1, Ni2, Ni3, Ni4, Ni5, Ni6 and Ni7.", "The easiest direction is a. Spins along c cost 0.086 meV per magnetic atom more, and along b, the hardest, 0.290. The barrier between the first two is K = 1.17 MJ/m³, to within about 0.13 from the k-points and how they are summed.", "In meV per magnetic atom, the energy along c less that along a is made of +0.074 from spin–orbit coupling in second variation with smearing, +0.012 from removing the smearing and +0.000 from the dipolar fields between the atoms (without a sample's shape). Half the change in each element's spin–orbit energy is Mn −0.019, Ni −0.036, Ir +0.119. That splits what two elements cause together equally between them, and would add up to the first part if second order were exact.", "Orbital moments are means over a site's atoms, projected on orthogonalised (Löwdin) atomic orbitals, in second variation, and positive where parallel to the atom's spin.", "The dipolar part is summed over the spin density of the run without spin–orbit coupling. It leaves out each atom's field on itself, taking an atom to be all the points that lie nearest to it.", "In its projected form, r²SCAN sees the spin density only along the direction that is being tested, so a tilt of the spins away from that direction has no exchange field.", "The finest k-mesh has 6,912 points. The directions' energies are summed on it by tetrahedra, which have no smearing but converge more slowly with the k-mesh. The density, the spin and orbital moments and the elements' shares have a Gaussian smearing of 0.1 eV. The PAW data and the cutoff, of 627 eV, are the defaults of the DFT code."]}, "run_times": {"this_property": ["r²SCAN single point (16 atoms, 256 k-points, spin-polarised): 2.2 min on 8 vCPUs (Intel Xeon).", "NumPy and SciPy, dipolar sum over the spin density: 9 s on 8 vCPUs (Intel Xeon).", "r²SCAN single point with force-theorem magnetic anisotropy, continued from the converged state, 2 runs (16 atoms, 256 k-points, spin-polarised): 22 min (2,048-point k-mesh for the non-self-consistent bands) and 47 min (6,912-point k-mesh for the non-self-consistent bands) on 8 vCPUs (Intel Xeon).", "Together these used 9.6 vCPU-hours."]}}